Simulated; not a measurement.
{"formula": "GdVO3", "space_group": "Pc", "property": "relaxed structure and formation energy", "method": {"name": "r²SCAN+U (U = 1 eV on V)", "program": "dft", "known_error": "On oxides and halides with a U in our tests, it missed measured formation enthalpies by 0.03 eV per atom and volumes by 1% on average. Its competing phases and elements may have used any of our builds. Put on one zero, their energies agreed within 0.13 meV per atom in nine of ten, but about one magnetic run in fifty ended in another state."}, "notes": ["A learned potential took the relaxation's first steps, and DFT finished it. No distortion of lower symmetry was looked for, except any that an order of spins or orbitals brings, so the crystal may be unstable against one.", "The hull is built from a list of measured and predicted phases of these elements, in the same method. Most of those were relaxed by a learned potential and then loosely by DFT, which in a few left the potential's cell as it was.", "The energies of the metals with a U, and of O₂, F₂ and Cl₂, each have a shift that is fitted to measured formation enthalpies.", "A label such as O1 counts that element's sites, in the structure's order.", "The formation energy is relative to ferromagnetic hcp Gd, V's fitted energy and O₂'s fitted energy.", "Its gap is called direct or indirect in the zone of the magnetic cell, which is twice as large as the crystal's primitive cell and folds its bands.", "In our tests on oxides, the gap in r²SCAN with a U missed measured ones by 0.5 eV on average, and was about as often too wide as too narrow.", "r²SCAN+U can choose the wrong magnetic order, or give one to a crystal that really has none.", "With a U, an order of the d orbitals can distort a crystal far more than it really does."], "caution": "Some of these results are doubtful; see the notes after them.", "structure": {"cell": {"a": 3.996, "b": 3.893, "c": 7.714, "beta": 90.51}, "sites": [["Gd", "2a", 0, 0.1117, 0], ["V", "2a", 0.4984, 0.4467, 0.2988], ["O", "2a", 0.4934, 0.4716, 0.0525], ["O", "2a", 0.4992, 0.0408, 0.815], ["O", "2a", 0.9974, 0.4175, 0.315]], "relaxed_in": "r²SCAN+U (U = 1 eV on V)", "before_relaxation": {"source": "a calculated one from the Open Quantum Materials Database", "space_group": "P4mm", "cell": {"a": 3.902, "c": 3.933}, "sites": [["Gd", "1a", 0, 0, 0], ["V", "1b", 0.5, 0.5, 0.3971], ["O", "1b", 0.5, 0.5, 0.8854], ["O", "2c", 0.5, 0, 0.3491]]}}, "values": {"formation_energy_eV_per_atom": -3.04, "energy_above_hull_meV_per_atom": 196, "band_gap_eV": 0.74, "gap_is_direct": true, "least_direct_gap_eV": 0.74, "density_g_per_cm3": 7.09, "volume_Å3_per_atom": 12.0, "magnetic_order": "antiferromagnetic", "kind_of_order_is_decided_in_this_method": true, "net_moment_μB_per_formula_unit": 0.0, "dimensions_of_bonding": 3, "is_polar": true, "nearest_neighbours_Å": {"V–O": 1.9, "Gd–O": 2.32}, "neighbours": {"Gd": "11 O (7 at 2.32 to 2.71 and 4 at 3.19 to 3.24 Å) and 2 V at 3.05 and 3.06 Å [1 more O at 3.63 Å]", "V": "6 O at 1.90 to 2.01 Å [VO₆ octahedron, angles 77 to 97°]", "O1": "2 V at 1.90 and 1.98 Å (174° apart) and 4 Gd (2 at 2.45 to 2.50 and 2 at 3.20 to 3.24 Å)", "O2": "2 V at 1.90 and 2.00 Å (173° apart) and 4 Gd (2 at 2.46 to 2.48 and 2 at 3.19 to 3.22 Å)", "O3": "2 V at 2.00 and 2.01 Å (170° apart) and 3 Gd (1 at 2.32, 1 at 2.51 and 1 at 2.71 Å)"}, "shortest_distances_of_other_pairs_Å": {"V–V": 3.88, "Gd–Gd": 3.89}, "lowest_mixture_of_other_formulas": [{"formula": "Gd2O3", "space_group": "Ia-3", "share_of_atoms": 0.5, "formation_energy_eV_per_atom": -3.81, "structure_is_from": "the Materials Project"}, {"formula": "V2O3", "space_group": "C2/c", "share_of_atoms": 0.5, "formation_energy_eV_per_atom": -2.517, "structure_is_from": "the Materials Project"}], "energy_above_that_mixture_meV_per_atom": 124}, "measured": ["Measured on GdVO3 (perovskite, Pnma): density 7.41 g/cm³ (from unit-cell volume)."], "notes_on_the_results": {"notes": ["The crystal's structure is within 0.1 Å of space group Pmc2_1.", "The crystal's relaxation began in space group P4mm with 5 atoms in the primitive cell, and didn't keep that symmetry.", "Through its 11 O, Gd shares faces with 6 Gd and 6 V, edges with 2 V, and corners with 10 Gd. Through its 6 O, V shares faces with 6 Gd, edges with 2 Gd, and corners with 6 V (V–O–V 170 to 174°).", "The crystal lies 196 meV per atom above another structure of this formula, one from the Materials Project in space group Pnma. That structure has a formation energy of −3.236 eV per atom and 11.5 Å³ per atom, and is listed with 20 atoms in its primitive cell. On its own mesh of k-points, that structure's gap is 1.0 eV in r²SCAN+U (a full calculation may find another magnetic order, and a gap that differs by about 1 eV). The Materials Project or the COD lists a sample in that space group.", "Occupations of the d shells' natural orbitals, out of 1 for each spin, with U = 1 eV on V: V, majority 0.97, 0.94, 0.28, 0.23, 0.16 and minority 0.23, 0.21, 0.13, 0.11, 0.10.", "The electrons with a U may settle in several states, and this is the lowest that a search found in this cell. The orbitals with a U have less symmetry than the starting structure, and the atoms were free to follow."]}, "run_times": {"relaxation_and_ground_state": ["The learned potential PET-OMat, first guess at the structure, which DFT may not use (5 atoms): 8 s on 4 vCPUs (Intel Xeon).", "r²SCAN+U single point (5 atoms, 150 k-points, spin-polarised): 15 s on 4 vCPUs (AMD EPYC).", "r²SCAN+U search for the lowest filling of the orbitals, 3 runs (spin-polarised, light settings): from 37 s (20 atoms, 12 k-points) to 2.0 min (5 atoms, 54 k-points) on 4 vCPUs (AMD EPYC), summing to 4.1 min.", "r²SCAN+U single point, 14 runs (spin-polarised): from 9 s (5 atoms, 150 k-points) to 43 s (5 atoms, 432 k-points, light settings) on 4 vCPUs (AMD EPYC), summing to 5.5 min.", "r²SCAN+U single point, 30 runs (spin-polarised): from 9 s (10 atoms, 144 k-points, light settings) to 49 s (10 atoms, 336 k-points) on 16 vCPUs (AMD EPYC), summing to 10 min.", "r²SCAN+U relaxation (5 atoms, 588 k-points, spin-polarised, 7 steps): 75 s on 4 vCPUs (AMD EPYC).", "r²SCAN+U relaxation, 11 runs (spin-polarised): from 16 s (5 atoms, 600 k-points, 2 steps) to 2.9 min (20 atoms, 90 k-points, 11 steps) on 16 vCPUs (AMD EPYC), summing to 14 min.", "r²SCAN+U single point with band energies, 3 runs (20 atoms, 168 k-points, spin-polarised): from 58 s (bands at 45 k-points) to 2.4 min (bands at 276 k-points) on 16 vCPUs (AMD EPYC), summing to 4.4 min.", "Together these used 8.5 vCPU-hours."]}}